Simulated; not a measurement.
{"formula": "TbAsO4", "space_group": "I4_1/amd", "property": "dielectric response", "method": {"name": "r²SCAN perturbation theory, at 0 K", "program": "our DFT code", "known_error": "In our tests against measurements, in r²SCAN, electronic permittivities of main-group and closed-shell compounds were typically 4% too high (65 crystals), and static ones under 20 were 4% off (85, mostly measured at room temperature); in oxides with 4f in the core, three electronic ones were within 7% and four static ones under 30 were 1 to 22% off."}, "notes": ["The indices and the reflectance, at normal incidence, hold well below the gap and above the vibrations, and the polarisability is by Clausius and Mossotti's relation. A single permittivity is a mean over directions, and the single index and the reflectance follow from the mean electronic permittivity. The principal indices are listed lowest first, and the birefringence is their spread.", "Tensors have x along a and y in the plane of a and b, and a Born tensor is that of the atom at its site's listed position, with a row for each direction of the field.", "The listed frequencies are harmonic, at Γ and transverse, with each degenerate set given once. Stability away from Γ wasn't calculated.", "The remaining notes are on the crystal's structure and ground state.", "Tb is calculated as trivalent, with its 4f electrons held in the core, so their moment and levels are left out. Its PAW file is pslibrary's, regenerated with an added f projector that was set by agreement with VASP.", "Tb's filled 4f level can really lie above the anions' bands, and narrow the gap greatly.", "The gap in r²SCAN is usually too narrow, unless a real 4f level lies inside it."], "caution": "The crystal's structure or ground state is in some doubt; see the notes after the results.", "values": {"static_permittivity": 9.15, "electronic_permittivity": 3.36, "ionic_permittivity": 5.79, "refractive_index": 1.83, "principal_refractive_indices": [1.794, 1.794, 1.908], "birefringence": 0.114, "reflectance_below_the_gap": 0.086, "electronic_polarisability_Å3_per_formula_unit": 8.34, "static_permittivity_tensor": [[8.73, 0, 0], [0, 8.73, 0], [0, 0, 9.99]], "electronic_permittivity_tensor": [[3.22, 0, 0], [0, 3.22, 0], [0, 0, 3.64]], "born_charges_e": [{"site": "Tb", "mean": 4.06, "tensor": [[3.98, 0, 0], [0, 3.98, 0], [0, 0, 4.22]]}, {"site": "As", "mean": 3.63, "tensor": [[3.34, 0, 0], [0, 3.34, 0], [0, 0, 4.22]]}, {"site": "O", "mean": -1.92, "tensor": [[-1.07, 0, 0], [0, -2.59, -0.51], [0, -0.42, -2.11]]}], "infrared_active_frequencies_cm-1": [180, 235, 301, 334, 444, 791, 851], "permittivity_that_each_adds": [2.21, 1.5, 0.0, 0.91, 0.41, 0.56, 0.21], "other_optical_frequencies_cm-1": [91, 112, 133, 158, 198, 229, 240, 244, 337, 401, 427, 486, 495, 821, 873, 874, 887], "highest_polar_longitudinal_frequency_cm-1": 935}, "structure": {"origin_choice": 2, "cell": {"a": 7.093, "c": 6.308}, "sites": [["Tb", "4a", 0, 0.75, 0.125], ["As", "4b", 0, 0.25, 0.375], ["O", "16h", 0, 0.069, 0.2015]], "relaxed_in": "r²SCAN", "starting_structure": "a measured one from the Crystallography Open Database"}, "measured": ["The measured highest Raman-active phonon that isn't an LO mode is 888 cm⁻¹, the highest Raman-active mode, at room temperature, by Raman scattering, on a single crystal (Barros de Oliveira, thesis, 2012).", "A measured frequency includes anharmonicity, which a harmonic one leaves out, and a mode that the measurement doesn't see can lie higher."], "ground_state": {"method": "r²SCAN", "program": "our DFT code", "energy_above_hull_meV_per_atom": 0, "magnetic_order_without_4f_moments": "none"}, "notes_on_the_results": {"notes": ["Of the 5.79 that the ions add to the mean permittivity, 2.21 comes from the vibration at 180 cm⁻¹ (kinetic energy 44% Tb, 29% O and 26% As), 1.50 from that at 235 cm⁻¹ (45% Tb, 37% O and 18% As) and 0.91 from that at 334 cm⁻¹ (81% O and 19% As). The polar vibrations' mean frequency, weighted by what each adds and taken over inverse squares, is 233 cm⁻¹.", "The lowest optical vibration's kinetic energy is 100% O, and the highest one's 100% O.", "The structure's symmetry forbids piezoelectricity.", "The remaining notes are on the crystal's structure and ground state.", "Learned potentials relaxed some other structures of this formula and put them higher, and DFT didn't calculate them, so one may still be lower."]}, "run_times": {"this_property": ["Our DFT code, r²SCAN DFPT Γ-point phonons, permittivity and Born charges with their ground state (12 atoms, 4×4×4 k-mesh, 4×4×4 k-mesh for the field's response in a reduced basis, 8×8×8 k-mesh for the sum of the electric susceptibility): 2.4 min on 16 vCPUs (AMD EPYC)."]}}